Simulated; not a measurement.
{"formula": "Ho7Co4InGe12", "space_group": "P4/m", "property": "electric field gradients and quadrupole couplings", "method": {"name": "r²SCAN", "program": "our DFT code", "known_error": "In our tests on 74 crystals, 83 quadrupole couplings of various elements lay typically 10% from the measured ones, and within 25% four times in five, though small ones can be far off."}, "notes": ["The gradients are for atoms at rest. Vzz is the tensor's principal value of largest size. A coupling is the size of eQVzz/h, for the isotope's tabulated quadrupole moment Q (Stone, IAEA, INDC(NDS)-0833, 2021). A site's number counts its element's sites in the structure's order.", "Spin–orbit coupling is left out, which can move the gradients at and beside In. In our tests it moved some heavy elements' by next to nothing, and Bi's in Bi₂Se₃ by over half.", "In our tests on five metals of lanthanides with 4f in the core, each relaxed in both codes, our DFT code's and VASP's gradients at atoms other than the lanthanide and Pt differed by up to a quarter, and small ones and their asymmetries by more.", "Any hyperfine field from the 4f moments of Ho is left out.", "The remaining notes are on the crystal's structure and ground state.", "Ho is calculated as trivalent, with its 4f electrons held in the core, so their moment and levels are left out. Its PAW file is pslibrary's, regenerated with an added f projector that was set by agreement with VASP."], "caution": "Some of these results are doubtful; see the notes after them.", "values": {"sites": {"Ho1": {"Vzz_1e21_V_per_m2": null}, "Ho2": {"Vzz_1e21_V_per_m2": null}, "Ho3": {"Vzz_1e21_V_per_m2": null}, "Co": {"Vzz_1e21_V_per_m2": 3.42, "asymmetry": 0.39, "isotope": "59Co", "quadrupole_coupling_size_MHz": 34.8, "highest_NQR_line_MHz": 7.34}, "In": {"Vzz_1e21_V_per_m2": -10.6, "asymmetry": 0.0, "Vzz_axis": "along c", "isotope": "115In", "quadrupole_coupling_size_MHz": 198, "highest_NQR_line_MHz": 33.0}, "Ge1": {"Vzz_1e21_V_per_m2": -11.0, "asymmetry": 0.18, "isotope": "73Ge", "quadrupole_coupling_size_MHz": 51.9, "highest_NQR_line_MHz": 8.63}, "Ge2": {"Vzz_1e21_V_per_m2": 8.95, "asymmetry": 0.48, "isotope": "73Ge", "quadrupole_coupling_size_MHz": 42.4, "highest_NQR_line_MHz": 6.93}, "Ge3": {"Vzz_1e21_V_per_m2": 19.7, "asymmetry": 0.18, "isotope": "73Ge", "quadrupole_coupling_size_MHz": 93.5, "highest_NQR_line_MHz": 15.5}}}, "structure": {"cell": {"a": 10.285, "c": 4.153}, "sites": [["Ho", "1a", 0, 0, 0], ["Ho", "2f", 0, 0.5, 0.5], ["Ho", "4k", 0.3212, 0.3256, 0.5], ["Co", "4j", 0.1177, 0.7228, 0], ["In", "1c", 0.5, 0.5, 0], ["Ge", "4j", 0.1124, 0.287, 0], ["Ge", "4j", 0.2129, 0.5149, 0], ["Ge", "4k", 0.0646, 0.8039, 0.5]], "relaxed_in": "r²SCAN", "starting_structure": "a measured one from the Crystallography Open Database"}, "ground_state": {"method": "r²SCAN", "program": "our DFT code", "energy_above_hull_meV_per_atom": 0, "magnetic_order_without_4f_moments": "none"}, "notes_on_the_results": {"notes": ["In 10²¹ V/m², Vzz comes out as +5.28 (asymmetry 0.00) at Ho1, −3.9 (asymmetry 0.42) at Ho2 and −6.12 (asymmetry 0.83) at Ho3. That isn't given as a value, since the 4f electrons are frozen as a round shell, which leaves out their own gradient.", "By Löwdin's projections, In's p orbital along the axis of Vzz holds 0.90 electrons, and the two across it 0.66 each on average. These counts move charge from anions to cations, so they compare only between sites with like neighbours, and to about 0.03 electron. In our tests such counts followed large changes of a gradient, but not always those of about 10%.", "At Co, Ge1, Ge2 and Ge3, a coarser mesh of k-points may change the gradient by up to a quarter, or by 0.04 × 10²¹ V/m² where it is small.", "Where the asymmetry is near 1, Vzz's sign and axis say little."]}, "run_times": {"this_property": ["Our DFT code, r²SCAN single point with electric field gradients, 2 runs (24 atoms): 26 s (192 k-points) and 39 s (450 k-points) on 16 vCPUs (AMD EPYC).", "Our DFT code, r²SCAN single point (24 atoms, 192 k-points): 44 s on 16 vCPUs (AMD EPYC).", "Together these used 29 vCPU-minutes."]}}